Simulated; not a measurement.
{"formula": "SrCoSi", "space_group": "P4/nmm", "property": "phonon-limited electrical resistivity", "method": {"name": "Harmonic phonons and their coupling to the electrons by linear response in r²SCAN, without spin–orbit coupling, and then the Boltzmann equation, whose result our own script scales to the converged plasma energy", "program": "dft", "known_error": "In our tests it gave 0.35 to 1.6 times the measured resistivities of 37 compounds, and typically 0.85 times."}, "notes": ["The mesh of phonons stands for a supercell 11 Å wide. The electrons' smearing of 0.4 eV, with which the phonons were calculated, can hide a weak charge-density wave. For the sums over the Fermi surface, the phonons and their coupling were interpolated onto a much denser mesh.", "The resistivity that is given without an axis is the inverse of the conductivity's mean over directions, the mean free path is a mean too, and the plasma energy a root mean square.", "In our tests on 20 superconductors, λ in r²SCAN was typically 1.5 times the value inferred from experiment."], "caution": "Some of these results are doubtful; see the notes after them.", "values": {"resistivity_300K_microohm_cm": 18, "resistivity_by_axis_300K_microohm_cm": {"a": 20, "c": 15}, "resistivity_rise_300K_percent_per_K": 0.38, "resistivity_77K_microohm_cm": 2.4, "resistivity_of_8nm_wire_along_best_of_three_axes_300K_microohm_cm": 27, "current_weighted_mean_free_path_300K_nm": 13, "drude_lifetime_300K_fs": 26, "electronic_thermal_conductivity_by_wiedemann_franz_300K_W_per_m_K": 41, "plasma_energy_eV": 3.3, "plasma_energy_by_axis_eV": {"a": 3.2, "c": 3.5}, "root_mean_square_fermi_speed_1e6_m_per_s": 0.46, "states_of_both_spins_at_fermi_level_per_eV_per_atom": 0.46, "electron_phonon_coupling_lambda": 0.17, "transport_electron_phonon_coupling": 0.18, "phonon_energy_below_which_half_of_the_transport_coupling_lies_meV": 19, "phonon_energy_below_which_half_of_the_resistivity_at_77K_lies_meV": 13}, "structure": {"origin_choice": 2, "cell": {"a": 3.88, "c": 8.962}, "sites": [["Sr", "2c", 0.25, 0.25, 0.3017], ["Co", "2a", 0.75, 0.25, 0], ["Si", "2c", 0.25, 0.25, 0.8749]], "relaxed_in": "r²SCAN+rVV10", "starting_structure": "a calculated one, made by putting other elements into a structure from the Materials Project or the Crystallography Open Database and relaxing it with the learned potential PET-OMat"}, "ground_state": {"method": "r²SCAN+rVV10", "program": "dft", "energy_above_hull_meV_per_atom": 0, "magnetic_order": "none"}, "notes_on_the_results": {"notes": ["The values aren't for the structure given, but for the one to which it relaxes again in r²SCAN without dispersion forces, where its volume is 1.7% larger.", "In μΩ cm, the resistivity is 1207 times the transport coupling, λ_tr, over the square of the plasma energy in eV, times 0.93 for how fully 300 K excites the phonons, and times 0.97 for the rest: the current favours the states that scatter least, and the bands change within kT of the Fermi level. The rise with temperature and the value at 77 K are by Ziman's formula, which at 77 K lay 10 to 80% above the full Boltzmann equation in our tests.", "The wire is a square one along c, the best of three directions at right angles, whose walls scatter every electron diffusely. Wires in other directions may differ: in our two tests on cubic metals, they gave up to 7% more in NiAl, and about twice as much in ReO₃.", "The mean free path isn't scaled to the converged plasma energy, and its convergence with the mesh for the Fermi surface wasn't checked. With an eighth of the points on the mesh for the Fermi surface, the resistivity comes out 2% lower, and the wire's differs by 1%. The full mesh's density of states is within 3% of the converged one. The phonons' own mesh wasn't refined. At q = (0, 0, 0.5), q = (0.5, 0, 0.5) and q = (0.5, 0.5, 0.5) in the reciprocal axes of the cell that is given, where a distortion would double the primitive cell, the phonons are merely interpolated, so an instability there could be missed."]}, "run_times": {"this_property": ["r²SCAN single point (6 atoms, 72 k-points): 4 s on 4 vCPUs (AMD EPYC).", "r²SCAN relaxation (6 atoms, 294 k-points, 5 steps): 18 s on 4 vCPUs (Intel Xeon).", "r²SCAN relaxation (6 atoms, 648 k-points, 4 steps): 8 s on 16 vCPUs (Intel Xeon).", "r²SCAN DFPT electron–phonon coupling with its ground state, Boltzmann resistivity and Eliashberg equations (6 atoms, 216 k-points, 8-point q-mesh, 4,096-point fine k- and q-mesh): 47 min on 16 vCPUs (Intel Xeon).", "Together these used 13 vCPU-hours."]}}